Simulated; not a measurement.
{"formula": "AgMg2InS4", "space_group": "I-42m", "property": "self-trapping of a carrier as a small polaron", "of": {"carrier": "electron"}, "method": {"name": "r²SCAN supercell at one k-point, searched from several distortions in PBEsol, with the carrier's self-interaction avoided by taking its energy from an orbital of the distorted, neutral cell and its forces from a run with a twentieth of it, and corrected for the cell's size", "program": "VASP 6.6.1, with our DFT code for the permittivities, and pydefect 0.10.1 for the correction", "known_error": "In 34 cases in oxides and halides, of which only three were free holes, it agreed with measurement on whether a carrier traps itself."}, "notes": ["The supercell has 48 atoms, and its images lie 10.8 Å apart. In that cell, at one mean-value k-point, away from Γ, VASP relaxed one starting distortion with PBEsol, and then with r²SCAN the lowest that stayed localised. In r²SCAN, at that k-point, the undistorted cell's lowest empty orbital is 57% on S, 27% on In and 11% on Ag, counting only what lies within spheres about the atoms, which would miss much of it if it is s-like. The electron's level is the energy of the lowest empty orbital of the distorted, neutral cell.", "A starting distortion around a single atom was calculated for In, and for no other element.", "The remaining notes are on the crystal's structure and ground state.", "r²SCAN puts Cu's and Ag's filled d levels too high, so such a compound's gap is typically 0.6 to 1.1 eV too narrow, and can close."], "values": {"trapping_energy_eV": 0.0}, "structure": {"cell": {"a": 5.797, "c": 11.238}, "sites": [["Ag", "2a", 0, 0, 0], ["Mg", "4d", 0, 0.5, 0.25], ["In", "2b", 0, 0, 0.5], ["S", "8i", 0.2429, 0.2429, 0.3698]], "relaxed_in": "r²SCAN", "starting_structure": "a calculated one from the Alexandria database"}, "ground_state": {"method": "r²SCAN", "program": "our DFT code", "energy_above_hull_meV_per_atom": 15, "magnetic_order": "none"}, "notes_on_the_results": {"notes": ["A localised electron is only metastable, and costs 0.50 eV more than a free one at the conduction-band bottom. So the trapping energy is given as 0. Its level lies 0.16 eV below that edge, and the distortion costs 0.66 eV.", "38% of its orbital is on one In, with 47% in all on four S nearby. The In's 4 bonds to S, of 2.47 Å, lengthen by 0.16 Å.", "These energies already include pydefect's correction for the cell's small size, mostly for the ions' polarisation beyond it. It lowers the electron's energy by 0.13 eV and deepens its level by 0.27 eV, but those parts depend on the supercell, and only the totals belong to the crystal. The correction uses a high-frequency permittivity of 4.7 to 4.9 by axis, and a static permittivity of 7.4 to 7.6 by axis."]}, "run_times": {"this_property": ["Our DFT code, r²SCAN single point (8 atoms, 75 k-points): 7 s on 4 vCPUs (AMD EPYC).", "Our DFT code, r²SCAN DFPT Γ-point phonons, permittivity and Born charges with their ground state (8 atoms, 75 k-points, further k-points of its own for the field's response): 19 s on 16 vCPUs (AMD EPYC).", "pydefect, finite-size charge corrections, 2 runs: 2 to 4 s each on 4 vCPUs (AMD EPYC)."]}}